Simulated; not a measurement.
{"material": "amorphous Al₅₂Si₃₅Hf₁₃ oxide", "nominal_atomic_percent": {"Al": 18.98, "Hf": 4.74, "O": 63.5, "Si": 12.77}, "how_its_cells_were_made": "The learned potential PET-MAD-S 1.6 cooled 6 melts of about 100 atoms (starting temperature 3700 to 4200 K) at 81 to 92 K/ps, with its pressure corrected to DFT's, to 45% of their starting temperature, and then to 300 K in a few ps. VASP, in r²SCAN+rVV10 without spin, then relaxed each glass's atoms and volume at 0 K. Springs kept the hot anions from pairing. So fast a quench leaves more disorder than a real glass has, and the composition may really crystallise or unmix.", "cell": "Number 4 of 6. One cell's values scatter about the glass's.", "atoms_in_the_cell": {"Al": 18, "Hf": 5, "O": 61, "Si": 12}, "structure": {"method": "A learned potential's quench, last relaxed in r²SCAN+rVV10 by our DFT code.", "cubic_cell_side_angstrom": 10.8, "positions_angstrom": {"Al": [[10.36, 2.88, 0.11], [10.21, 2.01, 7.93], [0.93, 7.82, 6.43], [7.22, 3.93, 0.01], [0.48, 0.37, 10.52], [3.26, 5.99, 2.42], [0.43, 6.07, 3.9], [6.88, 2.23, 8.44], [7.29, 5.62, 5.28], [5.73, 5.41, 8.23], [2.99, 9.85, 9.78], [5.09, 1.16, 5.08], [3.39, 9.38, 5.52], [7.35, 6.64, 10.64], [4.49, 2.01, 10.42], [1.43, 3.6, 3.54], [2.94, 5.78, 7.98], [0.99, 8.91, 3.5]], "Hf": [[4.1, 7.34, 10.72], [3.86, 9.91, 2.15], [7.95, 10.56, 7.06], [5.97, 7.55, 2.76], [0.75, 8.36, 0.32]], "O": [[0.86, 3.98, 0.56], [3.0, 5.65, 0.7], [1.35, 10.28, 8.99], [2.69, 9.37, 3.87], [4.21, 4.85, 7.12], [4.1, 9.34, 8.38], [5.6, 9.45, 2.85], [0.33, 4.44, 4.8], [8.29, 5.48, 0.79], [4.29, 9.39, 0.22], [0.96, 7.77, 2.16], [1.93, 5.37, 3.31], [8.43, 1.68, 7.88], [8.89, 2.8, 5.1], [6.11, 4.07, 1.34], [8.85, 9.9, 8.63], [6.43, 6.42, 6.92], [2.34, 8.04, 10.01], [4.41, 6.4, 8.96], [5.89, 6.97, 0.77], [6.14, 0.65, 7.91], [7.44, 5.08, 3.32], [4.36, 2.5, 5.89], [0.11, 1.83, 9.55], [0.51, 7.65, 4.72], [9.03, 0.08, 5.46], [5.98, 4.46, 5.09], [1.99, 6.61, 6.86], [4.33, 10.76, 6.25], [10.39, 3.54, 7.17], [10.08, 9.84, 0.02], [5.47, 2.79, 3.31], [0.21, 0.73, 7.05], [3.78, 7.68, 2.1], [8.9, 5.32, 5.77], [6.13, 2.55, 9.98], [10.6, 8.79, 7.31], [6.83, 1.11, 5.1], [7.72, 8.24, 10.17], [4.1, 0.76, 3.65], [3.9, 0.82, 9.18], [10.66, 1.39, 1.14], [7.93, 7.47, 2.36], [6.71, 9.07, 6.67], [6.73, 7.24, 4.69], [2.94, 3.07, 2.81], [0.5, 2.16, 3.51], [9.95, 5.73, 2.83], [1.88, 10.26, 0.54], [4.88, 5.58, 3.04], [1.98, 5.01, 9.17], [8.71, 3.12, 10.56], [1.91, 9.45, 6.44], [10.18, 7.59, 9.92], [3.33, 3.24, 10.54], [4.32, 1.23, 1.26], [6.25, 3.65, 7.53], [8.86, 1.18, 3.08], [6.84, 5.29, 9.59], [0.15, 10.34, 3.06], [4.48, 8.03, 5.64]], "Si": [[5.96, 4.32, 2.91], [8.4, 1.32, 4.64], [8.5, 5.96, 2.31], [5.13, 3.8, 6.3], [4.64, 10.77, 7.93], [2.24, 4.4, 10.62], [9.82, 3.99, 5.75], [6.0, 7.78, 6.08], [4.15, 2.07, 2.66], [9.14, 8.86, 9.8], [0.75, 10.11, 7.46], [10.47, 1.03, 2.74]]}}, "density": {"method": "The volume that VASP's r²SCAN+rVV10 gave after the learned potential's quench.", "known_error": "It was 4% from the measured density (root mean square) in 45 oxide glasses and dense films.", "g_per_cm3": 3.55}, "thermal_conductivity": {"method": "Calculated by the harmonic theory of Allen and Feldman, in r²SCAN+rVV10 without spin, by our plane-wave PAW DFT code. That relaxed the cell's atoms again at its volume, to 0.003 eV/Å, and found its force constants by perturbation theory, at 500 eV and Γ. They were interpolated to 4×4×4 wavevectors, with the long-ranged forces of the Born charges. A mode's diffusivity sums its couplings to the others by the heat flux, and we gave that sum's delta function a Gaussian's standard deviation of 1.5 meV, which is four spacings of the lower half of the modes. The modes have Bose–Einstein statistics, and the structure is frozen at every temperature. Anharmonicity, the long free paths of sound waves, any electrons' heat and a film's interfaces are left out.", "known_error": "It usually reads low, and it failed its check on films. For about 55 bulk oxide glasses at room temperature, it gave a median 0.8 of the measured value, and 0.65 to 1.1 for eight in ten. About a quarter of those were measured as diffusivities, which we multiplied by our own heat capacities. For 19 oxide and nitride films the median was 0.8 too, but that range was 0.5 to 1.6, and it predicted the changes between one laboratory's films no better than assuming none. In–Zn and In–Ga–Zn oxides read 0.45 to 0.75, and no oxide of Hf or Zr could be checked. Other temperatures are nearly unchecked, and the cold values can be much lower still, as Si₃N₄'s was at 100 K.", "at_300_k_w_per_m_k": 0.904, "along_x_y_and_z_at_300_k_w_per_m_k": [0.9, 0.897, 0.915], "by_temperature_w_per_m_k": {"100 K": 0.401, "150 K": 0.587, "200 K": 0.725, "250 K": 0.828, "300 K": 0.904, "400 K": 1.01, "500 K": 1.07, "600 K": 1.1}}, "dielectric_response": {"method": "Perturbation theory in r²SCAN+rVV10 by our DFT code, on a shifted 2×2×2 mesh, with the ions' part from the harmonic modes at Γ. One soft mode can dominate that part in a cell.", "known_error": "These weren't themselves checked against measurements. In 356 oxide cells both constants were a median 2% above those of a method in VASP, whose static constant erred by about 25% against measured oxides. That one was 1.6 to 1.8 times too high for five of nine films with much La or Zr, and only 0.4 to 0.6 of the four highest measured constants, those of Nb₂O₅, SrTa₂O₆, LaLuO₃ and a bismuth borate.", "electronic_dielectric_constant": 2.63, "static_dielectric_constant": 6.95, "mean_born_charges_e": {"Al": 2.76, "Hf": 4.2, "O": -1.79, "Si": 3.19}}, "run_times": ["r²SCAN+rVV10 relaxation, perturbation theory with a field and Allen–Feldman sums in our DFT code (96 atoms): 398 s on 16 vCPUs (AMD EPYC)."]}